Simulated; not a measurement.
{"formula": "CeSb2", "space_group": "Cmce", "property": "surface energy and work function", "of": {"face": "(1 1 1)", "termination": "Sb, with Ce at 0.64 Å and Ce at 1.59 Å beneath it as cut"}, "method": {"name": "r²SCAN+rVV10 on a slab", "program": "dft", "known_error": "In our r²SCAN tests on four faces of Fe and Ni, work functions were 0.25 to 1.0 eV too low, and Fe's mean surface energy matched measurement; other magnets' are untested."}, "notes": ["The slab was started in the crystal's magnetic order, and no other was tried at the face.", "Its f electrons can settle in other orbitals than the crystal's, which isn't checked directly. In our tests that moved a metal's surface energy by about 0.1 J/m², and made an oxide's far too high.", "The surface stress is rough: in our test on one face of a metal, it went from 0.8 to 1.9 N/m with the mesh and the thickness.", "The moments are sizes, for each element's outermost atoms, however deep those lie. Each is within a sphere whose radius is about 0.4 of its atom's shortest bond, so a change in that bond at the face changes the value by that alone.", "The cut isn't flat, but goes round some atoms.", "The cut breaks 14.6 Ce–Sb (3.22 to 3.40 Å) and 4.9 Sb–Sb (3.05 to 3.14 Å) bonds per nm², for the two new faces together.", "The slab is bare and stoichiometric. A learned potential (PET-OMat) chose its cut and starting positions, from which r²SCAN+rVV10 relaxed it, with its middle held. A reconstruction may have been missed, and no other thickness was tried.", "The values leave out spin–orbit coupling.", "The remaining notes are on the crystal's structure and ground state.", "r²SCAN leaves the 4f electron of trivalent Ce at the Fermi level, which can make an insulator a metal. A partly filled 4f shell has several states in r²SCAN, and a calculation can end in one that is up to 0.1 eV per atom above the lowest.", "r²SCAN+rVV10 can give a metal moments that are too large, or that the real one lacks, and can choose the wrong order."], "caution": "Some of these results are doubtful; see the notes after them.", "values": {"surface_energy_J_per_m2": 0.96, "work_function_eV": 3.87, "tensile_surface_stress_averaged_over_directions_N_per_m": 0.9, "outer_atoms_move_out_from_slab_middle_A": {"Sb": -0.08}, "moment_within_spheres_of_topmost_atoms_μB": {"Ce": 1.02}, "their_moment_within_spheres_in_the_crystal_μB": {"Ce": 0.88}}, "structure": {"cell": {"a": 6.28, "b": 6.157, "c": 18.177}, "sites": [["Ce", "8f", 0, 0.1376, 0.1103], ["Sb", "8e", 0.25, 0.3746, 0.25], ["Sb", "8f", 0, 0.133, 0.4362]], "relaxed_in": "r²SCAN+rVV10", "starting_structure": "a calculated one from the Materials Project", "slab": {"atoms": 72, "thickness_A": 12.8, "surface_cell": {"a": 8.79, "b": 18.7, "gamma": 89.7}}}, "ground_state": {"method": "r²SCAN+rVV10", "program": "dft", "energy_above_hull_meV_per_atom": 0, "magnetic_order": "ferromagnetic", "kind_of_order_is_decided_in_this_method": false}, "notes_on_the_results": {"notes": ["Those differ slightly, which adds to the error of any difference between the runs, and can by itself fail a check.", "Relaxing moves Sb atoms by up to 1.2 Å, so the values are of a face that has rearranged, and may no longer end as it was cut.", "Another cut of this face gives 0.9 J/m².", "The remaining notes are on the crystal's structure and ground state.", "Only estimates put some other structures of this formula higher, so one may still be lower. They rest partly on a stored DFT result in the DFT code's r²SCAN, shifted by a fit to the scale of the DFT code's r²SCAN+rVV10, and partly on structures that a learned potential relaxed, and DFT didn't.", "The magnetic order is undecided, since the lowest states are too close to rank with confidence.", "A distortion to a lower symmetry shifts atoms by up to 0.01 Å, which is averaged out in the structure that is given."]}, "run_times": {"this_property": ["The learned potential PET-OMat, first guess at the structure, which DFT may not use (24 atoms): 9 s on 4 vCPUs (AMD EPYC).", "The learned potential PET-OMat, screening and relaxations of candidate slabs, 3 runs (at most 96 atoms): from 74 s (1 face) to 4.6 min (14 faces) on 16 vCPUs, summing to 7.8 min.", "r²SCAN+rVV10 relaxation in a fixed cell, 2 runs (spin-polarised, cell with vacuum): 3.8 min (24 atoms, 45 k-points, 5 steps) and 32 min (48 atoms, 18 k-points, 8 steps) on 16 vCPUs (AMD EPYC).", "r²SCAN+rVV10 relaxation in a fixed cell, 2 runs (72 atoms, 10 k-points, spin-polarised, cell with vacuum): 23 min (8 steps) and 31 min (13 steps) on 32 vCPUs (AMD EPYC).", "r²SCAN+rVV10 single point, with its SCF unconverged, 2 runs (24 atoms, spin-polarised): 68 min (91 k-points, cell with vacuum) and 96 min (312 k-points) on 16 vCPUs.", "r²SCAN+rVV10 single point, 2 runs (24 atoms, spin-polarised): 96 min (91 k-points, cell with vacuum) and 1.8 h (312 k-points) on 32 vCPUs.", "r²SCAN+rVV10 single point, 2 runs (spin-polarised): 5.2 min (24 atoms, 364 k-points) and 18 min (48 atoms, 39 k-points, cell with vacuum) on 16 vCPUs (AMD EPYC).", "r²SCAN+rVV10 single point, 3 runs (spin-polarised): from 4.0 min (24 atoms, 336 k-points) to 18 min (72 atoms, 21 k-points, cell with vacuum) on 32 vCPUs, summing to 34 min.", "r²SCAN+rVV10 relaxation in a fixed cell, with its SCF unconverged, 2 runs (48 atoms, 18 k-points, spin-polarised, cell with vacuum): 2.2 to 3.2 h each on 16 vCPUs (AMD EPYC).", "r²SCAN+rVV10 relaxation in a fixed cell, out of memory (48 atoms, 18 k-points, spin-polarised, cell with vacuum): 3 s on 32 vCPUs (AMD EPYC).", "Together these used 305 vCPU-hours.", "These runs were for 5 cuts of its faces together."]}}